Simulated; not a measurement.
{"formula": "MgIr4Ga3", "space_group": "P4/mmm", "property": "plasma frequency and Fermi velocity", "method": {"name": "r²SCAN", "program": "The DFT code and BoltzTraP2 26.3.1", "known_error": "In our tests on 28 metals, its plasma frequencies missed the measured ones by 13% in the median and were mostly too high, most of all in the magnets Fe and FeSn, at 1.7 and 2.6 times the measured."}, "notes": ["BoltzTraP2 interpolated the bands from 432 irreducible k-points. The sums over the Fermi surface are at 300 K, without spin–orbit coupling. The plasma frequency is Drude's, unscreened. All electrons are taken to have one mean free path λ, which isn't calculated. Correlations that make electrons heavier are left out."], "structure": {"cell": {"a": 4.279, "c": 6.074}, "sites": [["Mg", "1a", 0, 0, 0], ["Ir", "4i", 0, 0.5, 0.2571], ["Ga", "1b", 0, 0, 0.5], ["Ga", "1c", 0.5, 0.5, 0], ["Ga", "1d", 0.5, 0.5, 0.5]], "relaxed_in": "r²SCAN", "starting_structure": "a calculated one from the Alexandria database"}, "values": {"plasma_frequency_eV": 5.62, "rms_fermi_velocity_1e5_m_per_s": 11.1, "resistivity_times_mean_free_path_1e-16_ohm_m2": 17.6, "lowest_plasma_frequency_eV": 5.39, "highest_plasma_frequency_eV": 5.74, "resistivity_times_mean_free_path_along_best_axis_1e-16_ohm_m2": 16.9, "resistivity_times_mean_free_path_along_worst_axis_1e-16_ohm_m2": 19.2}, "ground_state": {"method": "r²SCAN", "program": "dft", "energy_above_hull_meV_per_atom": 0, "magnetic_order": "none"}, "notes_on_the_results": {"notes": ["The plasma frequency is 5.74 eV in the ab plane and 5.39 along c, with a root mean square of 5.62. On their own k-mesh, these sums have 0.14 states per eV and atom at the Fermi level.", "The resistivity times λ is 16.9 × 10⁻¹⁶ Ω m² in the ab plane and 19.2 along c, with a harmonic mean of 17.6."]}, "run_times": {"this_property": ["r²SCAN single point with band energies, 2 runs (8 atoms, 392 k-points): 12 s (bands at 75 k-points) and 19 s (bands at 180 k-points) on 4 vCPUs (AMD EPYC).", "r²SCAN single point with band energies, 3 runs (8 atoms, 392 k-points): from 8 s to 13 s (both of those: bands at 320 k-points) on 16 vCPUs (AMD EPYC), summing to 30 s.", "BoltzTraP2, band interpolation and Boltzmann transport, 3 runs (8 atoms, 6 bands): from 13 s (75 irreducible k-points) to 18 s (432 irreducible k-points) on 4 vCPUs (AMD EPYC), summing to 48 s.", "Together these used 13 vCPU-minutes."]}}